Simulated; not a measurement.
{"material": "amorphous C₈₁H₁₉ at 2.298 g/cm³", "nominal_atomic_percent": {"C": 81.0, "H": 19.0}, "how_its_cells_were_made": "Learned potentials (NEPs) cooled 6 melts of about 116 atoms (starting temperature 4000 K) at 140 K/ps, at the stated density. Of several coolings of each, the amorphous one of lowest energy was annealed by the learned potential PET-MAD. The amorphous ones were 4 from NEP89. VASP, in r²SCAN+rVV10 without spin, then relaxed each glass's atoms at 0 K. Springs hindered gas molecules from forming while it was hot. The density is an input. So fast a quench leaves far more dangling bonds than a real film has, and the composition may really crystallise or unmix.", "cell": "Number 3 of 4. One cell's values scatter about the glass's.", "atoms_in_the_cell": {"C": 94, "H": 22}, "structure": {"method": "A learned potential's quench, last relaxed in r²SCAN+rVV10 by our DFT code.", "cubic_cell_side_angstrom": 9.405, "positions_angstrom": {"C": [[7.87, 2.31, 9.13], [8.88, 7.41, 7.41], [6.16, 6.39, 7.27], [7.66, 0.72, 7.35], [7.91, 5.25, 5.83], [5.32, 1.2, 1.02], [2.68, 0.75, 1.2], [3.17, 2.23, 6.32], [3.93, 1.32, 7.24], [8.57, 7.56, 5.95], [7.83, 5.39, 1.6], [6.51, 1.97, 3.35], [6.28, 3.62, 1.16], [7.04, 1.33, 8.53], [3.22, 7.74, 8.98], [3.81, 7.48, 4.37], [5.0, 6.71, 4.98], [3.54, 1.66, 5.02], [4.62, 4.19, 5.85], [4.21, 0.48, 5.11], [1.26, 4.0, 2.98], [6.0, 0.69, 2.47], [6.32, 7.94, 3.49], [5.27, 8.81, 2.9], [0.5, 7.12, 3.26], [7.93, 8.77, 5.32], [6.02, 0.74, 9.16], [2.36, 5.52, 8.24], [5.28, 7.31, 6.49], [2.95, 7.58, 5.67], [3.85, 3.25, 1.36], [3.81, 6.75, 6.68], [4.2, 8.72, 9.23], [5.17, 2.74, 1.15], [6.46, 4.95, 1.83], [7.82, 1.66, 3.06], [2.09, 7.85, 0.43], [0.34, 8.68, 1.79], [0.2, 6.03, 4.21], [6.04, 6.53, 3.87], [6.0, 2.93, 4.3], [1.28, 5.54, 9.29], [3.2, 6.61, 8.04], [1.24, 6.75, 0.65], [5.59, 5.63, 2.7], [0.94, 1.75, 3.74], [8.71, 4.2, 1.15], [0.68, 8.52, 3.25], [8.25, 9.1, 1.47], [0.01, 3.45, 2.3], [1.27, 0.08, 5.44], [3.4, 6.57, 3.16], [9.11, 2.27, 2.92], [2.13, 2.68, 3.09], [3.58, 4.61, 1.6], [7.58, 3.28, 0.63], [1.44, 3.43, 7.39], [0.36, 4.48, 0.01], [5.6, 8.77, 7.0], [2.56, 2.3, 1.58], [9.4, 3.65, 5.03], [4.72, 3.39, 4.5], [8.13, 3.91, 5.42], [8.75, 6.32, 5.33], [9.23, 2.15, 8.57], [0.61, 4.66, 4.18], [0.23, 7.11, 1.7], [3.98, 0.4, 0.73], [6.03, 3.98, 6.51], [3.54, 2.52, 3.85], [1.69, 9.09, 1.08], [3.52, 3.65, 6.63], [4.15, 5.61, 5.62], [6.48, 6.5, 8.58], [1.66, 2.34, 6.42], [4.14, 8.92, 3.94], [7.01, 9.27, 6.52], [6.75, 5.27, 6.57], [2.53, 4.28, 7.44], [0.69, 2.36, 5.16], [5.6, 8.8, 8.65], [4.18, 5.61, 2.5], [0.67, 1.27, 6.22], [6.87, 3.12, 5.56], [4.58, 0.35, 6.52], [7.49, 7.85, 0.94], [7.36, 8.69, 3.89], [0.28, 3.56, 8.23], [1.04, 0.23, 4.08], [1.99, 8.45, 6.1], [7.52, 0.27, 2.69], [6.52, 7.73, 9.32], [9.14, 1.07, 7.43], [8.22, 6.7, 1.42]], "H": [[8.72, 6.38, 7.72], [8.37, 8.06, 8.09], [0.18, 0.19, 7.91], [2.38, 6.66, 2.85], [8.58, 0.22, 5.24], [0.55, 7.53, 7.55], [0.51, 1.76, 9.33], [1.73, 4.77, 2.42], [3.96, 1.53, 8.29], [1.92, 8.5, 7.18], [8.88, 3.98, 7.6], [5.9, 3.53, 7.5], [2.61, 4.89, 1.27], [4.11, 1.96, 3.12], [6.96, 6.1, 4.22], [4.79, 8.35, 2.04], [7.04, 2.11, 5.93], [1.78, 2.71, 0.93], [8.27, 0.49, 0.74], [3.28, 9.28, 3.37], [7.08, 5.69, 8.95], [3.25, 5.44, 5.03]]}}, "density": {"method": "It's an input.", "g_per_cm3": 2.3}, "pressure": {"method": "The static pressure at that density, in r²SCAN+rVV10 by our DFT code.", "known_error": "It was within 1.5 GPa of VASP's in 19 films. It depends on the quench, and isn't a prediction of a deposited film's stress.", "gpa": -2.1}, "thermal_conductivity": {"method": "Calculated by the harmonic theory of Allen and Feldman, in r²SCAN+rVV10 without spin, by our plane-wave PAW DFT code. That relaxed the cell's atoms again at its volume, to 0.003 eV/Å, and found its force constants by perturbation theory, at 500 eV and the k-point (¼, ¼, ¼). They were interpolated to 4×4×4 wavevectors. The long-ranged forces of the Born charges are left out in this cell, where the filled and empty levels at that k-point, which may be a defect's, lie within 0.5 eV, and the levels there are smeared by 0.05 eV. A mode's diffusivity sums its couplings to the others by the heat flux, and we gave that sum's delta function a Gaussian's standard deviation of 2.7 meV, which is four spacings of the lower half of the modes. The modes have Bose–Einstein statistics, and the structure is frozen at every temperature. Anharmonicity, the long free paths of sound waves, any electrons' heat and a film's interfaces are left out.", "known_error": "It failed its check, and can read far too low. For 17 films of silicon nitride, silicon and carbon at room temperature, it gave a median 0.7 of the measured value, and 0.4 to 1.0 for eight in ten. It told them apart no better than one constant does. Hydrogenated silicon came out at a third of the measured value, and a bulk diamond-like carbon at under a tenth. Three carbon films read 0.8 to 1.5 at room temperature, and 0.4 to 0.9 at 100 K.", "cautions": ["Some of these results are doubtful; see the notes after them."], "at_300_k_w_per_m_k": 1.69, "along_x_y_and_z_at_300_k_w_per_m_k": [1.65, 2.01, 1.4], "by_temperature_w_per_m_k": {"100 K": 0.443, "150 K": 0.8, "200 K": 1.14, "250 K": 1.44, "300 K": 1.69, "400 K": 2.05, "500 K": 2.29, "600 K": 2.45}, "notes_on_the_results": {"cautions": ["In this cell, halving or doubling the Gaussian changes the value at 100 K by 27%."]}}, "notes_on_the_results": {"remarks": ["2 of the 6 melts ended with crystallites or stacked layers, and are left out."]}, "run_times": ["r²SCAN+rVV10 relaxation, perturbation theory and Allen–Feldman sums in our DFT code (116 atoms): 411 s on 16 vCPUs (AMD EPYC)."]}